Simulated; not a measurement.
{"formula": "WMo2Te4Se2", "space_group": "P3m1", "property": "Seebeck coefficient against doping and temperature", "of": {"carriers": "holes"}, "method": {"name": "Boltzmann equation at a constant relaxation time, on HSE06's bands with spin–orbit coupling, as our own script fitted them to its levels and r²SCAN's", "program": "The DFT code and BoltzTraP2 26.3.1", "known_error": "In our tests on 16 doped crystals with gaps under 1 eV in r²SCAN, it missed 66 measured coefficients by 20 μV/K in the median, and nine in ten by under 70. Our checks add no k-points between the lines that a note describes, so a value can occasionally be off by several times what they show, above all where many bands cross near an edge, as in a supercell."}, "notes": ["Each mass is that of one parabolic band with as many holes and the same conductivity or Seebeck coefficient. Those are of the holes alone, and count the undoped crystal's own among them.", "While one sign of carrier conducts, the coefficient depends on how the relaxation time changes with energy, and not on its length. The second set of values has scattering in proportion to the density of states, which in doped crystals missed measurements by more, nearly always falling short, and sometimes had the wrong sign.", "Doping only moves the Fermi level in the static crystal's bands, which is crude at 10²¹ per cm³. Phonon drag and polarons are left out, and whether the crystal can be so doped or so heated isn't calculated.", "The remaining notes are on the crystal's structure and ground state.", "Without spin–orbit coupling, a narrow gap in r²SCAN+rVV10 of a compound of Sb, Te, Hg or Tl can be too wide as well as too narrow."], "caution": "Some of these results are doubtful; see the notes after them.", "structure": {"cell": {"a": 3.451, "c": 21.477}, "sites": [["W", "1a", 0, 0, 0], ["Mo", "1a", 0, 0, 0.348], ["Mo", "1b", "1/3", "2/3", 0.6826], ["Te", "1a", 0, 0, 0.5974], ["Te", "1a", 0, 0, 0.7677], ["Te", "1b", "1/3", "2/3", 0.2629], ["Te", "1b", "1/3", "2/3", 0.4332], ["Se", "1b", "1/3", "2/3", 0.0752], ["Se", "1b", "1/3", "2/3", 0.9248]], "relaxed_in": "r²SCAN+rVV10", "starting_structure": "a calculated one from the Alexandria database"}, "values": {"net_doping_per_cm3": [1e+18, 1e+19, 1e+20, 1e+21], "seebeck_coefficient_microvolt_per_K": {"300 K": [526, 328, 134, 40], "600 K": [573, 403, 210, 88], "900 K": [-156, 390, 280, 138]}, "seebeck_coefficient_with_scattering_by_density_of_states_microvolt_per_K": {"300 K": [506, 308, 114, -36], "600 K": [470, 363, 165, -8], "900 K": [-387, 165, 207, 34]}, "seebeck_coefficient_by_axis_microvolt_per_K": {"a": {"300 K": [526, 328, 134, 40], "600 K": [573, 403, 210, 87], "900 K": [-156, 390, 280, 138]}, "c": {"300 K": [null, null, null, null], "600 K": [null, null, null, null], "900 K": [null, null, null, null]}}, "conductivity_over_relaxation_time_1e18_per_ohm_m_s": {"300 K": [0.027, 0.26, 2.5, 12], "600 K": [0.022, 0.21, 2.0, 11], "900 K": [0.094, 0.17, 1.5, 11]}, "conductivity_over_relaxation_time_by_axis_1e18_per_ohm_m_s": {"a": {"300 K": [0.04, 0.4, 3.7, 18], "600 K": [0.032, 0.31, 2.9, 17], "900 K": [0.14, 0.26, 2.2, 16]}, "c": {"300 K": [null, null, null, null], "600 K": [null, null, null, null], "900 K": [null, null, null, null]}}, "undoped_seebeck_coefficient_microvolt_per_K": {"600 K": -359, "900 K": -282}, "undoped_seebeck_coefficient_with_scattering_by_density_of_states_microvolt_per_K": {"600 K": -570, "900 K": -415}, "undoped_seebeck_coefficient_by_axis_microvolt_per_K": {"a": {"600 K": -359, "900 K": -282}, "c": {"600 K": null, "900 K": null}}, "undoped_conductivity_over_relaxation_time_1e18_per_ohm_m_s": {"600 K": 0.0066, "900 K": 0.11}, "undoped_conductivity_over_relaxation_time_by_axis_1e18_per_ohm_m_s": {"a": {"600 K": 0.01, "900 K": 0.16}, "c": {"600 K": null, "900 K": null}}, "undoped_carriers_of_each_sign_per_cm3": {"600 K": 7.6e+16, "900 K": 1.4e+18}, "fermi_level_below_the_valence_band_top_eV": {"300 K": [-0.1, -0.04, 0.04, 0.22], "600 K": [-0.25, -0.13, 0.0, 0.19], "900 K": [-0.38, -0.26, -0.07, 0.16]}, "conductivity_mass_in_electron_masses": {"300 K": [1.1, 1.1, 1.1, 2.3], "600 K": [1.3, 1.3, 1.4, 2.5], "900 K": [1.8, 1.8, 1.9, 2.7]}, "seebeck_mass_in_electron_masses": {"300 K": [1.3, 1.3, 1.1, 1.3], "600 K": [1.2, 1.1, 1.1, 1.5], "900 K": [1.3, 1.3, 1.4, 1.8]}, "highest_power_factor_over_relaxation_time_1e10_W_per_m_K2_s": {"300 K": 4.7, "600 K": 9.1, "900 K": 20}, "doping_at_that_power_factor_per_cm3": {"300 K": 6e+19, "600 K": 2e+20, "900 K": 1e+21}, "seebeck_coefficient_at_that_power_factor_microvolt_per_K": {"300 K": 172, "600 K": 167, "900 K": 138}, "gap_of_these_bands_eV": 0.71}, "ground_state": {"method": "r²SCAN+rVV10", "program": "dft", "energy_above_hull_meV_per_atom": 42, "magnetic_order": "none"}, "notes_on_the_results": {"notes": ["The bands are r²SCAN's, corrected by a fit to HSE06's own levels at 35 k-points. Near the edges the fit misses a point that is left out of it by about 6 meV, on average.", "The bands have a gap of 0.71 eV, against a gap of 0.50 eV in r²SCAN with spin–orbit coupling. HSE06 was made self-consistent on a thin k-mesh, which can widen a narrow gap by about 0.05 eV.", "The sums count the calculated bands' states within 1.2 eV of the band edges, with BoltzTraP2's limit on the Fermi function's argument (fd._FD_XMAX) set to 60. For the second set, our script finds the mean squared velocity at each energy in bins of 0.005 meV, on up to eight randomly shifted k-meshes.", "BoltzTraP2 interpolated the bands from 510 k-points that symmetry leaves distinct, and misses further points near the edges by about 1 meV. The crystal's lattice planes lie up to 21.5 Å apart, so each k-point near a band edge was put on a line of 16 across the zone, at right angles to those planes. As a check, the sums were repeated with lines of half as many, and with a Fourier series that is smoother from one line to the next, each time with other random shifts. That changes the given tables of Seebeck coefficients and conductivities by 5% or less, with a coefficient's size taken as at least 86 μV/K and at most 500. Any that it changes by over 5%, or doesn't give, is null, as is an axis's coefficient wherever its conductivity is. So is any mass or power factor that rests on one, or itself changes by over 10%, or whose best doping isn't settled. The values along an axis are null wherever it conducts under 2% as well as the best, since the fit's errors of a few meV can exceed the bands' own dispersion along it.", "The undoped crystal's own electrons and holes change the coefficient by 10 μV/K or more up to 10¹⁸ per cm³ at 600 K and up to 10¹⁹ at 900 K, and the second set's often at heavier doping and lower temperature too. Those values, of which some even have their sign reversed, hang on the gap, and on giving electrons and holes the same relaxation time.", "The undoped values hang on the gap, and the coefficient above all on the assumption that electrons and holes have the same relaxation time. At 600 K they hold only for a perfect crystal, since a real one's defects can outnumber so few carriers. At 300 K so few carriers cross the gap that they aren't given.", "The values without an axis are for grains of all orientations side by side. It can conduct under 5% as well along c as it does at best, so the coefficient there is of little use, and a few carriers of the other sign can set it.", "The highest power factor is sought among the dopings of 10¹⁷ to 10²¹ per cm³ that give the coefficient the carriers' own sign, and leave the Fermi level within 0.5 eV of the gap. At 900 K it is still rising at one of those limits."]}, "run_times": {"this_property": ["r²SCAN single point, 2 runs (9 atoms): 14 s (98 k-points) and 20 s (225 k-points) on 4 vCPUs (AMD EPYC).", "r²SCAN single point with band energies, 2 runs (9 atoms, 144 k-points): 21 s (bands at 13 k-points) and 37 s (bands at 78 k-points) on 4 vCPUs (AMD EPYC).", "r²SCAN+SOC single point with band energies, 5 runs (9 atoms, 144 k-points): from 12 s (bands at 4 k-points) to 29 s (bands at 42 k-points) on 16 vCPUs (Intel Xeon), summing to 1.8 min.", "Gaussian-process model of a hybrid's correction to the bands, 3 runs: 1 to 2 s each on 4 vCPUs (Intel Xeon), summing to 4 s.", "HSE06+SOC single point with band energies, 3 runs (9 atoms, 25 k-points, light settings): from 3.4 min (bands at 9 k-points) to 6.4 min (bands at 12 k-points) on 16 vCPUs (Intel Xeon), summing to 14 min.", "r²SCAN+SOC single point with band energies, 5 runs (9 atoms, 144 k-points, bands at 90 k-points): 34 to 78 s each on 16 vCPUs, summing to 4.2 min.", "BoltzTraP2, band interpolation and Boltzmann transport, 3 runs (9 atoms, 18 bands): from 19 s (262 irreducible k-points) to 59 s (510 irreducible k-points) on 4 vCPUs (AMD EPYC), summing to 2.1 min.", "Together these used 5.6 vCPU-hours."]}}